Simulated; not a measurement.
{"formula": "MgV2O6", "space_group": "C2/m", "property": "quasiparticle band gap", "method": {"name": "G₀W₀ from r²SCAN with the DFT code's correction for the incomplete basis, without phonons or spin–orbit coupling", "program": "The DFT code, with the basis correction from", "known_error": "In our tests on 28 compounds of Ti, V or Cr, G₀W₀ from r²SCAN with the basis correction and the self-energy's diagonal alone missed 9 measured band gaps by 0.3 eV on average (by 6% in the median) and by 0.9 at worst, and was too wide in 7 and too narrow in 2. It lay from 0.27 eV below to 2.61 eV above the 19 measured optical gaps, which excitons can lower, and differed from them by 32% in the median. Spin–orbit coupling was included in 24 of those tests."}, "notes": ["Excitons absorb light below this gap: by some tens of meV in a covalent semiconductor, by up to several tenths of an eV in an oxide, and by 1 to 4 eV where molecular ions or separate groups, such as NO₂⁻ or VO₄³⁻, hold them.", "Coordinates of k are in the reciprocal axes of the conventional cell.", "The remaining notes are on the crystal's structure and ground state.", "A crystal with this formula and space group has been made, but this one began from another, predicted structure, and needn't have the same arrangement of atoms."], "values": {"band_gap_eV": 4.65, "gap_type": "indirect", "valence_top_at": "Γ", "conduction_bottom_at": "zone-boundary point k = (0.5, 0.5, −0.5)", "least_direct_gap_eV": 4.91, "least_direct_gap_at": "zone-boundary point k = (0.5, 0.5, −0.5)", "numerical_error_eV": 0.25, "quasiparticle_weight_at_valence_top": 0.73, "quasiparticle_weight_at_conduction_bottom": 0.74, "gap_between_the_same_states_in_r²SCAN_eV": 3.01, "gap_between_the_same_states_with_bare_exchange_eV": 15.0}, "structure": {"cell": {"a": 10.234, "b": 3.146, "c": 6.967, "beta": 98.91}, "sites": [["Mg", "2a", 0, 0, 0], ["V", "4i", 0.3224, 0, 0.3064], ["O", "4i", 0.1845, 0, 0.1567], ["O", "4i", 0.1591, 0, 0.567], ["O", "4i", 0.444, 0, 0.1694]], "relaxed_in": "r²SCAN+rVV10", "starting_structure": "a calculated one from the Alexandria database"}, "ground_state": {"method": "r²SCAN+rVV10", "program": "dft", "energy_above_hull_meV_per_atom": 24, "band_gap_eV": 2.99, "magnetic_order": "none"}, "notes_on_the_results": {"notes": ["G₀W₀ starts from r²SCAN without rVV10, whose gap on this structure is 3.00 eV.", "On 48 k-points, with the screening and the empty bands cut off at 100 eV, G₀W₀'s gap is an unconverged 4.94 eV between the final edge states. Extrapolating the mesh, from 24 and 48 points, changes that by 0.00 eV. The DFT code's own correction for the incomplete basis, taken from two further runs on that finer mesh, one without it and one with it and with the program's own choice of bands and screening cutoff, changes it by −0.29 eV. The numerical error is about ±0.25 eV, mostly from the basis. The basis's share of that error isn't measured for this crystal, but is taken as 40% of the correction, and at least 0.25 eV.", "The compact d levels of V converge very slowly with the basis in GW, so where they form a band edge, the gap rests on the DFT code's correction for that basis, and may be off by a few tenths of an eV. Its accuracy isn't established for V, where the error may be larger.", "As is usual, this G₀W₀ takes only the self-energy's diagonal, and linearises the quasiparticle equation. The weights Z are from the runs without the basis correction.", "The DFT code gives the quasiparticle levels and their correction for the basis, and our own scripts extrapolate them in k-points and interpolate them onto a denser mesh of k-points.", "The remaining notes are on the crystal's structure and ground state.", "The crystal lies 24 meV per atom above another structure of this formula, one from the Materials Project in space group Pbcn."]}, "run_times": {"this_property": ["G₀W₀@r²SCAN quasiparticle energies with their ground state, 2 runs (9 atoms, 288 bands, 100 eV screening cutoff): 14 s (24 k-points) and 30 s (48 k-points) on 4 vCPUs (Intel Xeon).", "r²SCAN+rVV10 single point with band energies (9 atoms, 96 k-points, bands at 13 k-points): 10 s on 4 vCPUs (Intel Xeon).", "G₀W₀@r²SCAN quasiparticle energies without the basis correction, with their ground state (9 atoms, 48 k-points, 288 bands, 100 eV screening cutoff): 58 s on 4 vCPUs (Intel Xeon).", "G₀W₀@r²SCAN quasiparticle energies with the basis correction, with their ground state (9 atoms, 48 k-points, 212 bands, 101 eV screening cutoff): 2.2 min on 4 vCPUs (Intel Xeon).", "Together these used 16 vCPU-minutes."]}}